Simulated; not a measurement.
{"formula": "Ir5Al", "space_group": "Cmmm", "property": "orbital make-up of the electronic states", "method": {"name": "r²SCAN, with Löwdin's projections of the states", "program": "our DFT code", "known_error": "In our tests on 61 crystals, our DFT code and VASP agreed within 0.05 eV on a centre and 1 point on a share nine times in ten, but another choice of orbitals often changes a share by 10 to 60% of itself, and typically moves a centre by 0.1 eV, or by 0.3 for an early metal's d and 0.7 for a metal's p."}, "notes": ["Our DFT code projects the states on free atoms' orbitals, made orthogonal by Löwdin's method, and our own script averages over energy, so counts and shares are approximate.", "A shell's centre is the mean energy of the middle 80% of its filled states, over all its element's atoms, and its marks are the means around their 10% and 90% points. Its count includes its share of the bonds, so a formally empty shell has one too.", "Energies are from the Fermi level, and states are counted down to −12 eV, or −17 for Al 3p. A shell may have gaps between its marks, so its centre is a mean and needn't be a level. Weight in a distant band can pull a mark far out, and the centre too.", "Densities of states are of both spins, and are converged to about 5%, except beside narrow peaks and in dips. Those at the Fermi level are averaged over about 0.1 eV, so beside a steep edge they take in its tail.", "The rest of the states lies in shells that aren't named, such as most elements' outer s, or in no orbital, as between the atoms. Most metals' empty p shells aren't projected on, so their neighbours' counts and shares take in part of that weight.", "These states are calculated without spin–orbit coupling, which would split Ir 5d."], "structure": {"cell": {"a": 3.843, "b": 11.608, "c": 3.8}, "sites": [["Ir", "2a", 0, 0, 0], ["Ir", "4i", 0, 0.3343, 0], ["Ir", "4j", 0, 0.1701, 0.5], ["Al", "2c", 0.5, 0, 0.5]], "relaxed_in": "r²SCAN", "starting_structure": "a calculated one from the Alexandria database"}, "values": {"filled_shells": {"Ir 5d": {"electrons_per_atom": 7.9, "centre_eV": -3.67, "lower_mark_eV": -6.7, "upper_mark_eV": -0.8}, "Al 3p": {"electrons_per_atom": 2.3, "centre_eV": -4.93, "lower_mark_eV": -8.2, "upper_mark_eV": -1.7}}, "states_at_the_fermi_level_per_eV_per_atom": 0.82, "mean_states_per_eV_per_atom_in_ranges_from_the_fermi_level": {"−1.5 to 0 eV": 1.0, "−0.3 to 0 eV": 0.83, "0 to 0.3 eV": 0.81, "0 to 1.5 eV": 0.7}, "shares_at_the_fermi_level_percent": {"Ir 5d": 92, "Al 3p": 2, "the rest": 6}, "states_at_the_fermi_level_per_eV_per_atom_of_its_element": {"Ir 5d": 0.91, "Al 3p": 0.1}}, "ground_state": {"method": "r²SCAN", "program": "our DFT code", "energy_above_hull_meV_per_atom": 84, "magnetic_order": "none"}, "notes_on_the_results": {"notes": ["Within 1.5 eV of the Fermi level the density of states, per eV and atom and averaged over about 0.1 eV, is highest (1.33) at −1.40 eV. Within 1.5 eV of the Fermi level it is lowest (0.47) at +1.45 eV."]}, "run_times": {"this_property": ["Our DFT code, r²SCAN single point with density of states (6 atoms, 900 k-points, 5,508-point k-mesh for the density of states): 35 s on 16 vCPUs (Intel Xeon)."]}}